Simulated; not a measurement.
{"formula": "SrSbTe2F", "space_group": "P4/nmm", "property": "orbital make-up of the electronic states", "method": {"name": "r²SCAN+rVV10, with Löwdin's projections of the states", "program": "our DFT code", "known_error": "In our tests on 61 crystals, our DFT code and VASP agreed within 0.05 eV on a centre and 1 point on a share nine times in ten, but another choice of orbitals often changes a share by 10 to 60% of itself, and typically moves a centre by 0.1 eV, or by 0.3 for an early metal's d and 0.7 for a metal's p."}, "notes": ["Our DFT code projects the states on free atoms' orbitals, made orthogonal by Löwdin's method, and our own script averages over energy, so counts and shares are approximate.", "A shell's centre is the mean energy of the middle 80% of its filled states, over all its element's atoms, and its marks are the means around their 10% and 90% points. Its count includes its share of the bonds, so a formally empty shell has one too.", "What a shell has below the lowest energy that is counted, as in the 2s bands of N, O and F, is left out, so its count can be short.", "Energies are from the valence-band top, and states are counted down to −12 eV, or −17 for Sb 5s and Te 5s. A shell may have gaps between its marks, so its centre is a mean and needn't be a level. Weight in a distant band can pull a mark far out, and the centre too.", "The shares of the highest filled and the lowest empty state are means over any states that are degenerate with them. Those within 0.3 eV can differ, since a flatter band nearby can outweigh that state.", "The rest of the states lies in shells that aren't named, such as most elements' outer s, or in no orbital, as between the atoms. Most metals' empty p shells aren't projected on, so their neighbours' counts and shares take in part of that weight.", "The empty d shell of Sr is projected on for the shares, and not for the counts.", "The d shell of Sr is wide enough to take in part of the neighbours' states, so its weight in the filled states can be too high.", "These states are calculated without spin–orbit coupling, which would split Sb 5p and Te 5p, and could mix or swap the make-up of the band edges.", "The remaining notes are on the crystal's structure and ground state.", "Without spin–orbit coupling, a narrow gap in r²SCAN+rVV10 of a compound of Sb, Te, Hg or Tl can be too wide as well as too narrow."], "structure": {"origin_choice": 2, "cell": {"a": 4.281, "c": 15.387}, "sites": [["Sr", "2c", 0.25, 0.25, 0.0866], ["Sb", "2c", 0.25, 0.25, 0.6347], ["Te", "2c", 0.25, 0.25, 0.3967], ["Te", "2c", 0.25, 0.25, 0.8137], ["F", "2a", 0.75, 0.25, 0]], "relaxed_in": "r²SCAN+rVV10", "starting_structure": "a calculated one from the Alexandria database"}, "values": {"filled_shells": {"Sb 5s": {"electrons_per_atom": 1.9, "centre_eV": -9.26, "lower_mark_eV": -12.4, "upper_mark_eV": -2.9}, "Sb 5p": {"electrons_per_atom": 2.7, "centre_eV": -3.79, "lower_mark_eV": -8.7, "upper_mark_eV": -1.7}, "Te 5s": {"electrons_per_atom": 1.8, "centre_eV": -10.9, "lower_mark_eV": -12.3, "upper_mark_eV": -7.6}, "Te 5p": {"electrons_per_atom": 4.6, "centre_eV": -2.22, "lower_mark_eV": -5.0, "upper_mark_eV": -0.8}, "F 2p": {"electrons_per_atom": 5.8, "centre_eV": -5.89, "lower_mark_eV": -6.3, "upper_mark_eV": -5.4}}, "shares_within_0.3_eV_of_the_valence_band_top_percent": {"Te 5p": 65, "Sb 5s": 18, "Sb 5p": 10, "Sr 4d": 2, "Te 5s": 2, "the rest": 2}, "shares_within_0.3_eV_of_the_conduction_band_bottom_percent": {"Sb 5p": 59, "Te 5p": 27, "Te 5s": 5, "Sr 4d": 4, "Sb 5s": 1, "the rest": 4}, "shares_of_the_highest_filled_state_percent": {"Te 5p": 69, "Sb 5s": 25, "Sb 5p": 3, "the rest": 3}, "shares_of_the_lowest_empty_state_percent": {"Sb 5p": 53, "Te 5p": 37, "Sr 4d": 9, "the rest": 2}}, "ground_state": {"method": "r²SCAN+rVV10", "program": "our DFT code", "energy_above_hull_meV_per_atom": 33, "magnetic_order": "none"}, "run_times": {"this_property": ["Our DFT code, r²SCAN+rVV10 single point with density of states, 2 runs (10 atoms, 147 k-points, 676-point k-mesh for the density of states): 14 to 19 s each on 16 vCPUs (AMD EPYC).", "Of these, the runs added for the analysis of the shells (methods run: r²SCAN+rVV10) used 3.7 vCPU-minutes.", "Of these, the runs added for the analysis of the band edges (methods run: r²SCAN+rVV10) used 5.1 vCPU-minutes.", "A calculation may also rest on runs that weren't added for it."]}}